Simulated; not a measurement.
{"formula": "AgNiCl2F3", "space_group": "C2/c", "property": "orbital make-up of the electronic states", "method": {"name": "r²SCAN+U (U = 2.4 eV on Ni), with Löwdin's projections of the states", "program": "our DFT code", "known_error": "In our tests on eleven compounds of Cr to Ni, VASP's U, which acts on other orbitals than our DFT code's, gave the d states 1 to 9 points more of the valence edge, in one made the lowest empty state another band's, and moved the d states' centre up by up to 0.4 eV and the anion's p down by up to 0.6 in the five where those were compared, while another choice of orbitals often changes a share by 10 to 60% of itself."}, "notes": ["Our DFT code projects the states on free atoms' orbitals, made orthogonal by Löwdin's method, and our own script averages over energy, so counts and shares are approximate.", "A shell's centre is the mean energy of the middle 80% of its filled states, over all its element's atoms, and its marks are the means around their 10% and 90% points. Its count includes its share of the bonds, so a formally empty shell has one too.", "What a shell has below the lowest energy that is counted, as in the 2s bands of N, O and F, is left out, so its count can be short.", "Energies are from the valence-band top, and states are counted down to −12 eV. A shell may have gaps between its marks, so its centre is a mean and needn't be a level. Weight in a distant band can pull a mark far out, and the centre too.", "The U lowers the filled states of the shell that it acts on and raises the empty ones, so these figures depend on its size.", "The shares of the highest filled and the lowest empty state are means over any states that are degenerate with them. Those within 0.3 eV can differ, since a flatter band nearby can outweigh that state.", "The rest of the states lies in shells that aren't named, such as most elements' outer s, or in no orbital, as between the atoms. Most metals' empty p shells aren't projected on, so their neighbours' counts and shares take in part of that weight.", "The remaining notes are on the crystal's structure and ground state.", "In our tests on five chlorides and bromides, the gap in r²SCAN with a U was up to 1.5 eV too narrow. We have tested no fluoride, whose gap may be several eV too narrow.", "r²SCAN+U can choose the wrong magnetic order, or give one to a crystal that really has none."], "caution": "The crystal's structure or ground state is in some doubt; see the notes after the results.", "structure": {"cell": {"a": 8.414, "b": 7.554, "c": 7.619, "beta": 103.27}, "sites": [["Ag", "4a", 0, 0, 0], ["Ni", "4b", 0, 0.5, 0], ["Cl", "8f", 0.2135, 0.0676, 0.3656], ["F", "4e", 0, 0.4463, 0.25], ["F", "8f", 0.0457, 0.2505, 0.9548]], "relaxed_in": "r²SCAN+U (U = 2.4 eV on Ni)", "starting_structure": "a calculated one, made by putting other elements into a structure from the Materials Project or the Crystallography Open Database and relaxing it with the learned potential PET-OMat"}, "values": {"filled_shells": {"Ag 4d": {"electrons_per_atom": 9.1, "centre_eV": -3.84, "lower_mark_eV": -5.7, "upper_mark_eV": -1.4}, "Ni 3d": {"electrons_per_atom": 8.1, "centre_eV": -2.41, "lower_mark_eV": -4.9, "upper_mark_eV": -0.6}, "Cl 3p": {"electrons_per_atom": 5.4, "centre_eV": -1.83, "lower_mark_eV": -4.7, "upper_mark_eV": -0.4}, "F 2p": {"electrons_per_atom": 5.6, "centre_eV": -2.97, "lower_mark_eV": -5.5, "upper_mark_eV": -0.9}}, "shares_within_0.3_eV_of_the_valence_band_top_percent": {"Cl 3p": 65, "F 2p": 12, "Ni 3d": 12, "Ag 4d": 10, "the rest": 1}, "shares_within_0.3_eV_of_the_conduction_band_bottom_percent": {"Cl 3p": 36, "Ag 4d": 33, "F 2p": 24, "Ni 3d": 4, "the rest": 3}, "shares_of_the_highest_filled_state_percent": {"Cl 3p": 70, "Ag 4d": 14, "Ni 3d": 10, "F 2p": 6, "the rest": 1}, "shares_of_the_lowest_empty_state_percent": {"Ag 4d": 35, "Cl 3p": 33, "F 2p": 22, "Ni 3d": 6, "the rest": 5}}, "ground_state": {"method": "r²SCAN+U", "program": "our DFT code", "energy_above_hull_meV_per_atom": 153, "magnetic_order": "antiferromagnetic"}, "notes_on_the_results": {"notes": ["The remaining notes are on the crystal's structure and ground state.", "The electrons with a U may settle in several states, and this is the lowest that a search found in this cell."]}, "run_times": {"this_property": ["Our DFT code, r²SCAN+U single point with density of states (28 atoms, 4×4×4 k-mesh, 448-point k-mesh for the density of states, spin-polarised): 2.4 min on 16 vCPUs (Intel Xeon)."]}}